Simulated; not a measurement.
{"defect": "interstitial O", "place": "4.3 Å into the amorphous ZrO₂ from interface 1, amorphous ZrO₂ under amorphous Al₂O₃", "stack": "amorphous ZrO₂ on amorphous Al₂O₃", "series": ["interstitial O in a stack of amorphous ZrO₂ on amorphous Al₂O₃, by its depth at interface 1, amorphous ZrO₂ under amorphous Al₂O₃"], "model": "The clean cell has 250 atoms and is 11.0 × 11.0 Å in the plane. It repeats 12 Å of amorphous ZrO₂ and 11 Å of amorphous Al₂O₃, with no vacuum. The periodic stack has 12 Å of amorphous ZrO₂ and 11 Å of amorphous Al₂O₃, with two abrupt interfaces and no hydrogen. Both glasses were melted and quenched together, with walls to keep their cations from mixing, on the learned potential NEP89, and then annealed on the learned potential PET-MAD, while a restraint kept the layers from polarising along the normal. This one was chosen from 8 that r²SCAN relaxed, by their energies, gaps, built-in fields and odd coordinations. It was made with Hf, of which Zr then replaced all. r²SCAN aged it by keeping whichever of 294 local disturbances lowered it, and relaxed its atoms and its period at a fixed area. The glass rearranged a little on that replacement, with atoms moving by up to 1.3 Å. It is one model of many possible local structures.", "method": "Plane-wave PAW DFT in our DFT code, with waves that fade out about a cutoff of 510 eV and end at 561, the one k-point (¼, ¼, ¼) and 0.01 eV of Gaussian smearing. The meta-GGA r²SCAN and the screened hybrid HSE06 each relaxed all the atoms, at a fixed lattice. The learned potential PET-MAD, which knows no charge, relaxed 78 starts near this site and proposed 32 forms. Rough neutral single points, and then the relaxed states' orbitals, suggested which charges could be stable with the Fermi level between about -0.2 and 5.3 eV on HSE06's scale below. No charge past ±4 was tried, nor past ±2 in a cell that differs from the clean one only by an O atom or an added H. r²SCAN relaxed the likeliest forms, and some that were built by rule, with the charge +2, +1, 0, −1 or −2. In each charge that it held, it also relaxed any new form among the lowest two that another learned potential found from those forms and 32 or more distortions. That search had two rounds, whose starts and forms are counted together, repeats included. The second had more and other distortions, and handed up to twice as many forms to r²SCAN. HSE06 relaxed the lowest of them and further starts, with the charge +2, +1, 0, −1 or −2. Each charge's lowest state was then solved again, in every functional, with a free spin and a search for lower electronic states. A charge counts only if it stays at the defect. Its periodic images are removed by this study's own solution of Komsa and Pasquarello's model, with a Gaussian charge and a fitted dipole between layers of calculated permittivity, lined up at the far atoms. As a check, HSE06 relaxed each state again in a cell of twice the area, without that search. A layer's band edges are calculated apart, in the same functional on a k-mesh, and lined up by the potential at its inner atoms. They are the bulk material's, and lack a thin layer's confinement, though a monolayer's are those of the lone sheet. A crystal's have r²SCAN's shift from spin–orbit coupling, which nothing else has, and a glass's lie in the tails of its bands. No energy has vibrations or temperature.", "known_errors": "Against 10 measured levels of dangling bonds at Si and SiC under SiO₂, HSE06 was 0.58 eV off on average (28% of the gap). That failed our check, as it did no better between like cases than predicting no change. On Si its +1/0 levels were on average 0.31 eV too low (28%), and its 0/−1 levels 0.13 eV too high (12%). On SiC those of a C adatom over a second-layer C, which may not be the measured centre, were 2.01 eV too high (62%). Against 46 measured levels of main-group defects in bulk crystals, placed in the middle of such stacks' channels, HSE06 gave a value for 43, and was 0.13 eV off on average (7% of the gap). That missed our marks, but beat predicting no change between like cases. Against 24 measured levels of transition metals placed likewise, HSE06 was 0.18 eV off on average (13% of the gap). That passed our check. Against 9 measured levels in insulators, which are less surely assigned, HSE06 gave a value for 7, and was 0.54 eV off on average (8% of the insulator's calculated gap), mostly too low. That missed our marks, but beat predicting no change between like cases. Against 36 measured valence offsets at insulators, HSE06 was 0.73 eV off on average (36% of their size), mostly too low. That missed our marks, but beat predicting no change between like cases. HSE06's isotropic hyperfine couplings were a median of 22% from 9 measured ones. That missed our marks, but beat predicting no change between like cases. A 4×4 k-mesh moved r²SCAN's formation energies of seven defects by up to 0.03 eV (about 1%) in a stack on Si that is 12 Å wide, and a Si vacancy's by 0.18 eV (about 5%) in one of 11 Å. The search for forms had one round unless the method says two, and it can miss a lower one, above all in a glass. After one round, a harder search put some charge over 0.1 eV lower in r²SCAN in 18 of 70 random defects, by 0.55 eV on average (19% of those formation energies) and up to 1.3. After two, a third round did so in 8 of 50 others, by 0.47 eV on average (23% of those formation energies) and up to 1.0. A state with fewer than two unpaired electrons had our DFT code's light search for lower electronic states, and its standard one lowered none of 180 such states. In 139 defects, VASP's r²SCAN levels on the same structures differed by 0.02 eV on average (0.8% of the first layer's HSE06 gap).", "notes": ["In HSE06 these atoms have left their sites in the clean stack, by up to 2.5 Å: in charge +2, O50. The energies and levels of such a charge include that rearrangement.", "In charge +2 the atoms ended in different forms in HSE06 and r²SCAN, so part of their difference is one of structure.", "In HSE06's charge +2 two separate pairs of anions have bonded to each other (O50–O66 and O85–O251). A neutral interstitial makes one such peroxide, and the second takes the two holes. A level that makes it may be the stack's own, and the search reaches it beside only some defects.", "In HSE06's charge +2 the added atom has pushed one of the stack's own over 2 Å away. The place given is the added atom's, and the trap may lie several Å from it.", "A level within about 1 eV of an edge of amorphous ZrO₂ may be that of a carrier which the glass traps by itself, beside the defect.", "In charge +2 it lies 2.2 Å into the amorphous ZrO₂ from interface 1, amorphous ZrO₂ under amorphous Al₂O₃.", "In charge +1 it lies 2.9 Å into the amorphous ZrO₂ from interface 1, amorphous ZrO₂ under amorphous Al₂O₃.", "In charge −2 it lies 3.3 Å into the amorphous ZrO₂ from interface 1, amorphous ZrO₂ under amorphous Al₂O₃."], "conventions": "Edges, levels and orbitals count from each functional's own valence edge of amorphous ZrO₂, where that layer comes nearest to the defect. A formation energy has the Fermi level there, and exchanges atoms with O₂ molecules. Atoms keep their numbers in the clean stack. The near atoms' places count from the defect's centre, with z across the layers. Each is at its periodic image nearest that, so a bond may cross the cell's edge. An IAO charge is an atom's charge in our DFT code's intrinsic atomic orbitals. A distortion includes any shift of whole layers against each other, which so small a cell can exaggerate.", "band_edges_eV": {"HSE06": {"amorphous ZrO₂": {"valence": 0.0, "conduction": 5.06}, "amorphous Al₂O₃": {"valence": -0.03, "conduction": 5.41}}, "HISS": {"amorphous ZrO₂": {"valence": 0.0, "conduction": 5.85}, "amorphous Al₂O₃": {"valence": -0.1, "conduction": 6.4}}, "TASK": {"amorphous ZrO₂": {"valence": 0.0, "conduction": 4.67}, "amorphous Al₂O₃": {"valence": 0.04, "conduction": 6.16}}, "r²SCAN": {"amorphous ZrO₂": {"valence": 0.0, "conduction": 3.99}, "amorphous Al₂O₃": {"valence": 0.06, "conduction": 4.43}}}, "lowest held charges as the Fermi level rises through the gap of amorphous ZrO₂": {"HSE06": ["+2", "0", "−2"], "HISS": ["+2", "+1", "0", "−2"], "TASK": ["0", "−2"], "r²SCAN": ["+2", "0", "−2"]}, "charge_transition_levels": [{"charges": "+2/+1", "eV": {"HISS": 1.52, "TASK": -0.02, "r²SCAN": 0.29}, "against amorphous ZrO₂": {"in the gap": ["HSE06", "HISS", "r²SCAN"], "under the valence edge": ["TASK"]}, "in_HSE06": {"both_charges_can_be_the_lowest": false, "mass_weighted_distortion_angstrom_root_u": 14.6, "note": "The two charges differ in their bonds, so the distortion and any relaxation energy include that rebonding, which may have a barrier.", "from the edges of amorphous ZrO₂, eV": {"under_conduction": 3.99}, "from the edges of amorphous Al₂O₃, eV": {"over_valence": 1.1, "under_conduction": 4.34}, "eV in a cell of twice the area": 1.03}}, {"charges": "+2/0", "eV": {"HSE06": 1.05, "HISS": 1.53, "TASK": -0.03, "r²SCAN": 0.25}, "against amorphous ZrO₂": {"in the gap": ["HSE06", "HISS", "r²SCAN"], "under the valence edge": ["TASK"]}, "in_HSE06": {"both_charges_can_be_the_lowest": true, "mass_weighted_distortion_angstrom_root_u": 19.1, "note": "The two charges differ in their bonds, so the distortion and any relaxation energy include that rebonding, which may have a barrier.", "from the edges of amorphous ZrO₂, eV": {"over_valence": 1.05, "under_conduction": 4.02}, "from the edges of amorphous Al₂O₃, eV": {"under_conduction": 4.36}, "eV in a cell of twice the area": 0.99}}, {"charges": "+1/0", "eV": {"HSE06": 1.02, "HISS": 1.54, "TASK": -0.04, "r²SCAN": 0.22}, "against amorphous ZrO₂": {"in the gap": ["HSE06", "HISS", "r²SCAN"], "under the valence edge": ["TASK"]}, "in_HSE06": {"both_charges_can_be_the_lowest": false, "mass_weighted_distortion_angstrom_root_u": 15.6, "note": "The two charges differ in their bonds, so the distortion and any relaxation energy include that rebonding, which may have a barrier.", "from the edges of amorphous ZrO₂, eV": {"over_valence": 1.02, "under_conduction": 4.04}, "from the edges of amorphous Al₂O₃, eV": {"over_valence": 1.05, "under_conduction": 4.39}, "at the fixed atoms of charge +1": {"vertical_level_eV": 3.04, "relaxation_energy_eV": 2.02}, "eV in a cell of twice the area": 0.95}}, {"charges": "0/−1", "eV": {"HSE06": 2.62, "HISS": 3.2, "TASK": 1.54, "r²SCAN": 1.59}, "against amorphous ZrO₂": {"in the gap": ["HSE06", "HISS", "TASK", "r²SCAN"]}, "in_HSE06": {"both_charges_can_be_the_lowest": false, "mass_weighted_distortion_angstrom_root_u": 10.7, "note": "The two charges differ in their bonds, so the distortion and any relaxation energy include that rebonding, which may have a barrier.", "from the edges of amorphous ZrO₂, eV": {"over_valence": 2.62, "under_conduction": 2.45}, "from the edges of amorphous Al₂O₃, eV": {"under_conduction": 2.79}, "eV in a cell of twice the area": 2.63}}, {"charges": "0/−2", "eV": {"HSE06": 2.08, "HISS": 2.63, "TASK": 0.99, "r²SCAN": 1.2}, "against amorphous ZrO₂": {"in the gap": ["HSE06", "HISS", "TASK", "r²SCAN"]}, "in_HSE06": {"both_charges_can_be_the_lowest": true, "mass_weighted_distortion_angstrom_root_u": 18.2, "note": "The two charges differ in their bonds, so the distortion and any relaxation energy include that rebonding, which may have a barrier.", "from the edges of amorphous ZrO₂, eV": {"over_valence": 2.08, "under_conduction": 2.98}, "from the edges of amorphous Al₂O₃, eV": {"over_valence": 2.11, "under_conduction": 3.33}, "eV in a cell of twice the area": 2.14}}, {"charges": "−1/−2", "eV": {"HSE06": 1.54, "HISS": 2.06, "TASK": 0.45, "r²SCAN": 0.81}, "against amorphous ZrO₂": {"in the gap": ["HSE06", "HISS", "TASK", "r²SCAN"]}, "in_HSE06": {"both_charges_can_be_the_lowest": false, "mass_weighted_distortion_angstrom_root_u": 16.5, "note": "The two charges differ in their bonds, so the distortion and any relaxation energy include that rebonding, which may have a barrier.", "from the edges of amorphous ZrO₂, eV": {"over_valence": 1.54, "under_conduction": 3.52}, "from the edges of amorphous Al₂O₃, eV": {"over_valence": 1.57, "under_conduction": 3.86}, "at the fixed atoms of charge −1": {"vertical_level_eV": 3.36, "relaxation_energy_eV": 1.82}, "eV in a cell of twice the area": 1.65}}], "U = E(q+1) + E(q−1) − 2E(q), in eV, by q": {"+1": {"HSE06": -0.05, "HISS": 0.02, "TASK": -0.02, "r²SCAN": -0.07}, "0": {"HSE06": 1.6, "HISS": 1.66, "TASK": 1.57, "r²SCAN": 1.37}, "−1": {"TASK": -1.09, "r²SCAN": -0.78}}, "charge_states": [{"charge": "+2", "formation_energy_eV": {"HSE06": -1.56, "HISS": -2.62}, "in_HSE06": {"net_spin_moment_mu_B": 0, "atoms": [{"atom": "O251", "bonds_angstrom": {"O85": 1.426, "Zr29": 2.106, "Zr23": 2.142}, "bond_angles_degrees": [75.6, 126.9, 133.6], "iao_charge": -0.42}, {"atom": "Zr2", "bonds_angstrom": {"O48": 1.96, "O226": 2.02, "O247": 2.039, "O210": 2.057, "O221": 2.174}, "iao_charge": 1.62, "iao_charge_in_the_clean_stack": 1.62}, {"atom": "O50", "bonds_angstrom": {"O66": 1.44, "Zr29": 2.27, "Zr15": 2.274}, "bond_angles_degrees": [71.4, 119.1, 166.4], "iao_charge": -0.45, "iao_charge_in_the_clean_stack": -0.82}, {"atom": "Zr15", "bonds_angstrom": {"O179": 1.994, "O103": 2.004, "O44": 2.033, "O221": 2.131, "O226": 2.207, "O50": 2.274}, "iao_charge": 1.62, "iao_charge_in_the_clean_stack": 1.63}, {"atom": "O66", "bonds_angstrom": {"O50": 1.44, "Al158": 1.817, "Zr29": 2.268, "Zr13": 2.313}, "bond_angles_degrees": [71.6, 88.2, 100.2, 120.4, 129.5, 131.9], "iao_charge": -0.45, "iao_charge_in_the_clean_stack": -0.89}, {"atom": "Zr17", "bonds_angstrom": {"O201": 2.015, "O197": 2.024, "O210": 2.066, "O81": 2.121, "O85": 2.125, "O100": 2.558}, "iao_charge": 1.71, "iao_charge_in_the_clean_stack": 1.7}, {"atom": "O93", "bonds_angstrom": {"Zr23": 2.051, "Zr27": 2.074, "Zr12": 2.087}, "bond_angles_degrees": [112.0, 117.3, 125.3], "iao_charge": -0.76, "iao_charge_in_the_clean_stack": -0.81}, {"atom": "Zr29", "bonds_angstrom": {"O238": 1.997, "O237": 2.057, "O118": 2.084, "O251": 2.106, "O106": 2.189, "O66": 2.268, "O50": 2.27}, "iao_charge": 1.62, "iao_charge_in_the_clean_stack": 1.65}], "new_bonds_angstrom": {"Zr9–O237": 2.29, "Zr17–O100": 2.56, "Zr22–O53": 2.29, "Zr23–O251": 2.14, "Zr29–O50": 2.27, "Zr29–O251": 2.11, "Zr40–O111": 2.45, "O50–O66": 1.44, "O85–O251": 1.43}, "broken_bonds_angstrom": {"Zr2–O50": 4.78, "Zr15–O66": 3.23, "Zr17–O50": 3.81, "Zr17–O93": 3.39, "Zr29–O85": 3.17, "Zr36–O237": 3.17, "Zr38–O46": 2.89, "Zr40–O50": 4.17, "O86–Al161": 2.74, "O96–Al146": 2.56}, "largest_move_of_a_host_atom_angstrom": {"within 5 Å": 2.49, "beyond": 0.5}, "included_correction_for_periodic_images_eV": 0.15, "near_atoms_angstrom": {"O237": [-1.2, -0.24], "O47": [2.02, 0.38, -0.54], "Zr29": [-0.76, -0.31, 2.09], "Zr36": [-0.52, -2.11], "O251": [0.82, 1.08, 2.12], "O51": [0.24, -2.26, -1.34], "O72": [-0.04, 2.73, -0.2], "Zr9": [-2.14, 1.83, -0.18], "Zr14": [-1.55, -2.38, -0.28], "Zr23": [1.88, 2.16, 0.6], "O106": [-1.58, 1.7, 1.8], "O50": [1.09, -1.58, 2.4], "O52": [-1.46, 1.8, -2.08], "O118": [-1.5, -2.23, 1.77], "O85": [2.2, 0.81, 2.38], "O175": [0.91, 1.38, -3.03], "O179": [2.72, -2.15, 0.54], "O75": [-0.6, -0.7, -3.53], "O66": [0.26, -1.69, 3.57], "O238": [-1.69, 0.14, 3.8], "Zr13": [-0.46, -3.74, 2.77], "Zr15": [3.19, -2.45, 2.46], "O93": [3.41, 3.05, 1.63], "O48": [-4.18, 0.83, 2.34], "O197": [1.03, 2.35, 4.58], "O44": [1.96, -4.02, 2.86], "Zr17": [2.71, 1.23, 4.4], "O226": [4.99, -1.46, 1.65], "Al158": [0.69, -1.49, 5.32], "O210": [4.5, 1.25, 3.38], "O201": [1.97, -0.3, 5.48], "O221": [3.94, -1.43, 4.17], "O247": [-3.85, -1.21, 4.42], "Zr12": [5.39, 2.39, 1.66], "O103": [4.27, -4.01, 1.8], "Zr2": [-5.35, -0.45, 3.26], "Zr27": [3.27, 5.09, 1.97], "O81": [3.12, 2.83, 5.74], "O100": [4.4, 0.54, 6.19]}}, "change of HSE06's formation energy in a cell of twice the area, eV": 0.1, "higher_forms_without_the_electronic_search": {"r²SCAN": [{"eV_higher": 0.15, "net_spin_moment_mu_B": 0, "new_bonds_angstrom": {"Zr9–O237": 2.29, "Zr17–O100": 2.64, "Zr22–O53": 2.33, "Zr23–O251": 2.16, "Zr29–O50": 2.3, "Zr29–O251": 2.11, "Zr40–O111": 2.5, "O50–O66": 1.47, "O85–O251": 1.46}, "broken_bonds_angstrom": {"Zr2–O50": 4.9, "Zr15–O66": 3.28, "Zr17–O50": 3.92, "Zr17–O93": 3.26, "Zr29–O85": 3.21, "Zr36–O237": 3.13, "Zr40–O50": 4.19, "O86–Al161": 2.66}}, {"eV_higher": 0.3, "net_spin_moment_mu_B": 0, "new_bonds_angstrom": {"Zr17–O100": 2.61, "Zr22–O53": 2.37, "Zr23–O251": 2.17, "Zr29–O251": 2.23, "Zr31–O99": 2.58, "Zr40–O111": 2.38, "O50–O221": 1.48, "O85–O251": 1.48}, "broken_bonds_angstrom": {"Zr17–O93": 3.3, "Zr40–O50": 4.08, "O86–Al161": 2.59, "O96–Al146": 2.59}}, {"eV_higher": 0.6, "net_spin_moment_mu_B": 0, "new_bonds_angstrom": {"Zr9–O237": 2.26, "Zr23–O251": 2.44, "Zr40–O111": 2.51, "Zr40–O251": 2.26, "O50–O251": 1.29}, "broken_bonds_angstrom": {"Zr2–O50": 2.98, "Zr15–O66": 3.03, "Zr28–O184": 2.9, "Zr36–O237": 3.16, "Zr40–O50": 3.19, "O86–Al161": 2.68}}]}}, {"charge": "+1", "formation_energy_eV": {"HSE06": -0.49, "HISS": -1.1, "r²SCAN": 0.21}, "in_HSE06": {"net_spin_moment_mu_B": 1, "atoms": [{"atom": "O251", "bonds_angstrom": {"O50": 1.282, "Zr40": 2.282, "Zr23": 2.5}, "bond_angles_degrees": [103.9, 121.9, 127.8], "iao_charge": -0.19}, {"atom": "O50", "bonds_angstrom": {"O251": 1.282, "Zr15": 2.22, "Zr17": 2.314}, "bond_angles_degrees": [100.3, 114.4, 142.1], "iao_charge": -0.21, "iao_charge_in_the_clean_stack": -0.82}, {"atom": "Zr2", "bonds_angstrom": {"O48": 1.985, "O247": 2.022, "O226": 2.027, "O210": 2.048, "O221": 2.151}, "iao_charge": 1.62, "iao_charge_in_the_clean_stack": 1.62}, {"atom": "Zr3", "bonds_angstrom": {"O46": 2.055, "O219": 2.056, "O175": 2.083, "O184": 2.159, "O75": 2.244, "O86": 2.261, "O207": 2.331}, "iao_charge": 1.58, "iao_charge_in_the_clean_stack": 1.58}, {"atom": "O199", "bonds_angstrom": {"Zr35": 2.053, "Zr25": 2.203, "Zr20": 2.228}, "bond_angles_degrees": [99.9, 105.5, 145.6], "iao_charge": -0.81, "iao_charge_in_the_clean_stack": -0.86}, {"atom": "Zr15", "bonds_angstrom": {"O103": 1.986, "O44": 2.011, "O179": 2.063, "O221": 2.113, "O226": 2.187, "O50": 2.22}, "iao_charge": 1.61, "iao_charge_in_the_clean_stack": 1.63}, {"atom": "O66", "bonds_angstrom": {"Al158": 1.767, "Zr29": 2.16, "Zr13": 2.218}, "bond_angles_degrees": [104.8, 112.5, 121.3], "iao_charge": -0.89, "iao_charge_in_the_clean_stack": -0.89}, {"atom": "Zr28", "bonds_angstrom": {"O222": 1.942, "O57": 1.997, "O58": 2.069, "O89": 2.076, "O79": 2.102, "O90": 2.701}, "iao_charge": 1.61, "iao_charge_in_the_clean_stack": 1.62}], "new_bonds_angstrom": {"Zr9–O237": 2.24, "Zr23–O251": 2.5, "Zr40–O111": 2.5, "Zr40–O251": 2.28, "O50–O251": 1.28}, "broken_bonds_angstrom": {"Zr2–O50": 3.0, "Zr3–O199": 2.84, "Zr15–O66": 3.19, "Zr28–O184": 2.98, "Zr36–O237": 3.23, "Zr38–O46": 2.96, "Zr40–O50": 3.23, "O86–Al161": 2.75}, "largest_move_of_a_host_atom_angstrom": {"within 5 Å": 0.61, "beyond": 0.45}, "hirshfeld_spins": {"O251": 0.47, "O50": 0.38}, "hyperfine_couplings_MHz": [{"atom": "O251", "isotope": "O-17", "isotropic": -52.1, "principal_values": [-238.4, 38.7, 43.3]}, {"atom": "O50", "isotope": "O-17", "isotropic": -41.9, "principal_values": [-191.4, 30.6, 34.9]}, {"atom": "O47", "isotope": "O-17", "isotropic": -14.9, "principal_values": [-30.2, -7.4, -7.2]}, {"atom": "O104", "isotope": "O-17", "isotropic": -8.5, "principal_values": [-17.6, -4.0, -3.9]}], "localised_orbitals": [{"eV": 2.58, "spin": "down", "filling": 0.0, "share_on_the_near_atoms": 0.96, "largest_shares": {"O251": 0.44, "O50": 0.35}}], "included_correction_for_periodic_images_eV": 0.05, "near_atoms_angstrom": {"O237": [-0.14, 0.14], "O47": [1.94, 0.4, -0.63], "Zr29": [-0.7, -0.17, 2.2], "Zr36": [-0.54, -2.18], "O51": [0.26, -2.24, -1.34], "O85": [0.93, 1.1, 2.32], "O72": [-0.1, 2.74, -0.18], "Zr14": [-1.5, -2.31, -0.25], "Zr23": [1.71, 2.09, 0.63], "Zr9": [-2.16, 1.83, -0.16], "O106": [-1.65, 1.81, 1.85], "O118": [-1.48, -2.12, 1.79], "O52": [-1.48, 1.85, -2.08], "O251": [3.04, 0.13, 1.42], "O175": [0.89, 1.4, -3.05], "O179": [2.77, -2.29, 0.6], "O75": [-0.6, -0.7, -3.57], "O66": [0.44, -1.61, 3.34], "O89": [2.69, -1.82, -1.89], "O50": [2.76, -0.48, 2.52], "Zr40": [3.9, -0.75, -0.49], "O184": [2.14, -0.52, -3.98], "Zr13": [-0.45, -3.58, 2.81], "Zr17": [2.36, 1.32, 3.91], "O48": [-4.23, 0.82, 2.42], "Zr15": [3.36, -2.62, 2.55], "Zr3": [0.58, 0.61, -4.96], "O207": [-1.63, 1.32, -4.72], "O44": [1.93, -4.0, 2.83], "Al158": [0.68, -1.42, 5.08], "Zr20": [-1.69, -2.35, -4.48], "O58": [2.71, -4.37, -2.17], "O226": [5.14, -1.61, 1.77], "O90": [5.25, -1.88, -1.36], "O210": [4.46, 1.18, 3.48], "Zr28": [3.71, -2.96, -3.3], "O247": [-3.81, -1.18, 4.48], "O199": [0.11, -2.07, -5.76], "O221": [4.12, -1.71, 4.3], "O219": [1.47, 2.33, -5.67], "O103": [4.37, -4.18, 1.85], "Zr2": [-5.37, -0.49, 3.38], "O222": [2.59, -3.44, -4.81], "O46": [-0.35, 0.31, -6.76], "O79": [4.89, -1.63, -4.42], "O86": [2.18, 0.01, -6.43], "Zr35": [0.92, -3.96, -5.67], "O57": [5.45, -3.9, -3.07], "Zr25": [0.91, -1.18, -7.61]}}, "change of HSE06's formation energy in a cell of twice the area, eV": 0.06, "higher_forms_without_the_electronic_search": {"HSE06": [{"eV_higher": 0.32, "net_spin_moment_mu_B": 1, "new_bonds_angstrom": {"Zr9–O237": 2.17, "Zr23–O251": 2.25, "Zr36–O251": 2.11, "O47–O251": 1.46}, "broken_bonds_angstrom": {"Zr2–O50": 2.93, "Zr36–O237": 3.44, "Zr38–O46": 2.84, "O86–Al161": 2.75}}], "r²SCAN": [{"eV_higher": 0.12, "net_spin_moment_mu_B": 1, "new_bonds_angstrom": {"Zr9–O237": 2.17, "Zr23–O251": 2.28, "Zr29–O251": 2.78, "Zr36–O251": 2.13, "O47–O251": 1.5}, "broken_bonds_angstrom": {"Zr2–O50": 2.94, "Zr7–O52": 3.06, "Zr36–O237": 3.42, "O86–Al161": 2.69}}, {"eV_higher": 0.19, "net_spin_moment_mu_B": 1, "new_bonds_angstrom": {"Zr9–O237": 2.3, "Zr23–O251": 2.71, "Zr29–O251": 2.26, "Zr36–O251": 2.25, "O237–O251": 1.48}, "broken_bonds_angstrom": {"Zr28–O184": 2.88, "Zr36–O237": 3.16, "O86–Al161": 2.63}}, {"eV_higher": 0.24, "net_spin_moment_mu_B": 1, "new_bonds_angstrom": {"Zr9–O237": 2.26, "Zr13–O50": 2.41, "Zr15–O85": 2.24, "Zr17–O251": 2.14, "Zr23–O251": 2.12, "Zr29–O50": 2.32, "Zr29–O251": 2.06, "Zr40–O85": 2.75, "O50–O66": 1.46}, "broken_bonds_angstrom": {"Zr2–O50": 4.95, "Zr15–O66": 3.24, "Zr17–O50": 3.67, "Zr23–O85": 3.12, "Zr29–O85": 3.73, "Zr36–O237": 3.14, "Zr40–O50": 4.01, "O86–Al161": 2.66}}, {"eV_higher": 0.65, "net_spin_moment_mu_B": 1, "new_bonds_angstrom": {"Zr22–O53": 2.46, "Zr23–O251": 2.11, "Zr29–O251": 2.14, "Zr40–O111": 2.55, "O85–O251": 1.48}, "broken_bonds_angstrom": {"Zr17–O93": 3.04, "Zr40–O50": 3.57, "O86–Al161": 2.58}}, {"eV_higher": 0.77, "net_spin_moment_mu_B": 1, "new_bonds_angstrom": {"Zr9–O237": 2.27, "Zr13–O50": 2.43, "Zr15–O85": 2.4, "Zr17–O251": 2.23, "Zr23–O251": 2.31, "Zr29–O50": 2.24, "Zr29–O251": 2.24, "Zr40–O111": 2.43, "O85–O251": 1.48}, "broken_bonds_angstrom": {"Zr2–O50": 5.17, "Zr15–O66": 3.01, "Zr17–O50": 4.27, "Zr28–O184": 2.92, "Zr29–O85": 3.28, "Zr36–O237": 3.12, "Zr40–O50": 3.89, "O86–Al161": 2.68}}]}}, {"charge": "0", "formation_energy_eV": {"HSE06": 0.53, "HISS": 0.44, "r²SCAN": 0.43}, "in_HSE06": {"net_spin_moment_mu_B": 0, "atoms": [{"atom": "O251", "bonds_angstrom": {"O237": 1.451, "Zr29": 2.257, "Zr36": 2.281, "Zr23": 2.706}, "bond_angles_degrees": [74.4, 90.7, 94.8, 116.0, 134.0, 156.7], "iao_charge": -0.48}, {"atom": "Zr36", "bonds_angstrom": {"O89": 2.065, "O47": 2.068, "O51": 2.086, "O175": 2.11, "O184": 2.183, "O251": 2.281, "O75": 2.339}, "iao_charge": 1.61, "iao_charge_in_the_clean_stack": 1.62}, {"atom": "O237", "bonds_angstrom": {"O251": 1.451, "Zr9": 2.314, "Zr29": 2.331, "Zr14": 2.349}, "bond_angles_degrees": [68.8, 96.7, 100.8, 101.7, 103.7, 153.4], "iao_charge": -0.47, "iao_charge_in_the_clean_stack": -0.89}, {"atom": "O86", "bonds_angstrom": {"Zr25": 2.138, "Zr38": 2.168, "Zr3": 2.372, "Zr37": 2.399}, "bond_angles_degrees": [89.2, 90.8, 92.9, 93.1, 112.2, 154.7], "iao_charge": -0.83, "iao_charge_in_the_clean_stack": -0.86}, {"atom": "Al161", "bonds_angstrom": {"O236": 1.802, "O101": 1.823, "O49": 1.833, "O173": 1.844, "O189": 1.902}, "iao_charge": 1.21, "iao_charge_in_the_clean_stack": 1.18}], "new_bonds_angstrom": {"Zr9–O237": 2.31, "Zr23–O251": 2.71, "Zr29–O251": 2.26, "Zr36–O251": 2.28, "O237–O251": 1.45}, "broken_bonds_angstrom": {"Zr36–O237": 3.2, "O86–Al161": 2.66}, "largest_move_of_a_host_atom_angstrom": {"within 5 Å": 0.83, "beyond": 0.34}, "included_correction_for_periodic_images_eV": 0.0, "near_atoms_angstrom": {"O251": [0.0, 0.0, 0.0], "O237": [-1.44, -0.19, -0.02], "Zr29": [-0.62, -0.21, 2.16], "Zr36": [1.11, -0.52, -1.92], "O47": [2.26, 0.41, -0.48], "Zr23": [1.61, 2.08, 0.63], "O51": [0.2, -2.32, -1.38], "O85": [1.03, 1.0, 2.3], "O72": [-0.17, 2.79, -0.22], "O106": [-1.63, 1.73, 1.77], "Zr14": [-1.56, -2.53, -0.29], "Zr9": [-2.28, 1.96, -0.19], "O118": [-1.36, -2.12, 1.72], "O52": [-1.54, 1.86, -2.08], "O175": [0.88, 1.31, -2.94], "O179": [2.56, -2.24, 0.73], "O75": [-0.64, -0.73, -3.46], "O89": [2.67, -1.84, -1.68], "O184": [2.15, -0.64, -3.84], "Zr3": [0.56, 0.42, -4.83], "Zr37": [3.89, 0.16, -4.58], "O86": [2.3, -6.36], "Zr25": [0.94, -1.16, -7.6], "Zr38": [2.02, 1.77, -7.45], "O236": [5.25, 0.02, -6.37], "O49": [4.77, -2.34, -7.3], "Al161": [4.44, -0.62, -7.84], "O101": [2.94, -1.31, -8.6], "O189": [4.06, 1.19, -8.31], "O173": [5.29, -0.76, -9.47]}}, "change of HSE06's formation energy in a cell of twice the area, eV": -0.01, "higher_forms_without_the_electronic_search": {"r²SCAN": [{"eV_higher": 0.32, "net_spin_moment_mu_B": 0, "new_bonds_angstrom": {"Zr9–O237": 2.29, "Zr12–O251": 2.48, "Zr23–O251": 2.7, "Zr40–O251": 2.22, "O50–O251": 1.44}, "broken_bonds_angstrom": {"Zr15–O66": 3.05, "Zr36–O237": 3.11, "Zr40–O50": 3.16}}, {"eV_higher": 0.39, "net_spin_moment_mu_B": 0, "new_bonds_angstrom": {"Zr5–O237": 2.24, "Zr9–O237": 2.16, "Zr14–O251": 2.14, "Zr29–O251": 2.11, "Zr36–O251": 2.12, "O52–O237": 1.49}, "broken_bonds_angstrom": {"Zr14–O237": 3.52, "Zr29–O237": 3.74}}, {"eV_higher": 0.46, "net_spin_moment_mu_B": 0, "new_bonds_angstrom": {"Zr9–O237": 2.18, "Zr23–O251": 2.28, "Zr29–O251": 2.78, "Zr36–O251": 2.11, "O47–O251": 1.5}, "broken_bonds_angstrom": {"Zr7–O52": 3.02, "Zr36–O237": 3.4, "O86–Al161": 2.69}}, {"eV_higher": 0.56, "net_spin_moment_mu_B": 0, "new_bonds_angstrom": {"Zr9–O237": 2.3, "Zr13–O85": 2.31, "Zr17–O251": 2.16, "Zr23–O251": 2.08, "Zr29–O251": 2.05, "O66–O85": 1.47, "O85–Al158": 1.82}, "broken_bonds_angstrom": {"Zr17–O85": 3.67, "Zr23–O85": 4.95, "Zr36–O237": 3.08, "O66–Al158": 2.98, "O86–Al161": 2.64}}, {"eV_higher": 0.75, "net_spin_moment_mu_B": 0, "new_bonds_angstrom": {"Zr15–O251": 2.31, "Zr31–O251": 2.15, "Zr40–O111": 2.14, "O179–O251": 1.48}, "broken_bonds_angstrom": {"Zr40–O50": 3.42, "Zr40–O226": 3.2}}, {"eV_higher": 0.87, "net_spin_moment_mu_B": 0, "new_bonds_angstrom": {"Zr12–O50": 2.47, "Zr15–O251": 2.11, "Zr40–O111": 2.51, "Zr40–O251": 2.19, "O50–O251": 1.43}, "broken_bonds_angstrom": {"Zr15–O50": 2.85, "Zr15–O66": 3.05, "Zr40–O50": 3.12, "Zr40–O226": 3.09}}, {"eV_higher": 1.38, "net_spin_moment_mu_B": 2, "new_bonds_angstrom": {"Zr8–O179": 2.51, "Zr12–O117": 2.76, "Zr15–O251": 2.32, "Zr22–O103": 2.38, "Zr29–O251": 2.52, "Zr31–O251": 2.33, "Zr40–O111": 2.52, "O109–Al170": 2.09}, "broken_bonds_angstrom": {"Zr2–O50": 3.03, "Zr7–O109": 3.04}}]}}, {"charge": "−1", "formation_energy_eV": {"HSE06": 3.15, "HISS": 3.64, "r²SCAN": 2.02}, "in_HSE06": {"net_spin_moment_mu_B": 1, "atoms": [{"atom": "O251", "bonds_angstrom": {"Zr29": 2.095, "Zr14": 2.143, "Zr36": 2.181}, "bond_angles_degrees": [103.6, 106.7, 149.7], "iao_charge": -0.73}, {"atom": "O237", "bonds_angstrom": {"Zr36": 2.141, "Zr9": 2.184, "Zr5": 2.235}, "bond_angles_degrees": [91.8, 108.9, 156.3], "iao_charge": -0.54, "iao_charge_in_the_clean_stack": -0.89}, {"atom": "Zr14", "bonds_angstrom": {"O234": 2.102, "O118": 2.106, "O213": 2.112, "O251": 2.143, "O51": 2.162, "O216": 2.224, "O194": 2.225}, "iao_charge": 1.58, "iao_charge_in_the_clean_stack": 1.58}, {"atom": "Zr29", "bonds_angstrom": {"O238": 2.023, "O85": 2.058, "O66": 2.09, "O251": 2.095, "O118": 2.144, "O106": 2.194}, "iao_charge": 1.64, "iao_charge_in_the_clean_stack": 1.65}], "new_bonds_angstrom": {"Zr5–O237": 2.24, "Zr9–O237": 2.18, "Zr14–O251": 2.14, "Zr29–O251": 2.09, "Zr36–O251": 2.18}, "broken_bonds_angstrom": {"Zr14–O237": 3.25, "Zr29–O237": 3.52}, "largest_move_of_a_host_atom_angstrom": {"within 5 Å": 1.47, "beyond": 0.25}, "hirshfeld_spins": {"O237": 0.61, "O251": 0.23, "O52": 0.12}, "hyperfine_couplings_MHz": [{"atom": "O237", "isotope": "O-17", "isotropic": -60.7, "principal_values": [-279.1, 48.1, 48.9]}, {"atom": "O251", "isotope": "O-17", "isotropic": -64.7, "principal_values": [-144.7, -25.2, -24.1]}, {"atom": "O52", "isotope": "O-17", "isotropic": -29.7, "principal_values": [-74.8, -7.2, -7.1]}, {"atom": "O175", "isotope": "O-17", "isotropic": -1.4, "principal_values": [-5.2, 0.5, 0.6]}], "localised_orbitals": [{"eV": 3.2, "spin": "down", "filling": 0.0, "share_on_the_near_atoms": 0.8, "largest_shares": {"O237": 0.53, "O251": 0.19, "O52": 0.11}}], "included_correction_for_periodic_images_eV": 0.02, "near_atoms_angstrom": {"O251": [-0.3, -0.88, 0.16], "O237": [0.49, -1.23], "Zr36": [0.72, -0.56, -1.75], "O47": [2.02, 0.42, -0.44], "Zr29": [-0.59, -0.34, 2.16], "O85": [0.97, 1.0, 2.22], "O106": [-1.73, 1.45, 1.6], "Zr23": [1.64, 2.16, 0.6], "O72": [-0.17, 2.81, -0.27], "Zr14": [-1.57, -2.56, -0.22], "O51": [0.09, -2.62, -1.61], "Zr9": [-2.27, 2.05, -0.28], "O175": [0.73, 1.31, -2.9], "O118": [-1.59, -2.22, 1.85], "O179": [2.53, -2.26, 0.7], "O75": [-0.67, -0.81, -3.52], "O194": [-2.54, -1.73, -2.05], "O52": [-1.8, 2.33, -2.31], "O66": [0.53, -1.65, 3.33], "Zr5": [-2.56, 0.25, -2.88], "O216": [-3.97, 0.62], "O238": [-1.64, 0.16, 3.82], "O213": [-3.64, -2.42, 0.16], "O234": [-2.4, -4.28, -1.11]}}, "change of HSE06's formation energy in a cell of twice the area, eV": 0.01, "higher_forms_without_the_electronic_search": {"HSE06": [{"eV_higher": 0.32, "net_spin_moment_mu_B": 1, "new_bonds_angstrom": {"Zr8–O179": 2.35, "Zr12–O117": 2.77, "Zr15–O251": 2.04, "Zr22–O103": 2.26, "Zr29–O251": 2.66, "Zr31–O251": 2.13, "Zr40–O111": 2.52, "O109–Al170": 2.06}, "broken_bonds_angstrom": {"Zr2–O50": 3.02, "Zr7–O109": 3.07, "Zr15–O103": 2.9}}], "r²SCAN": [{"eV_higher": 0.13, "net_spin_moment_mu_B": 1, "new_bonds_angstrom": {"Zr8–O179": 2.35, "Zr12–O117": 2.71, "Zr15–O251": 2.07, "Zr22–O103": 2.27, "Zr29–O251": 2.58, "Zr31–O251": 2.17, "Zr40–O111": 2.56, "O109–Al170": 2.06}, "broken_bonds_angstrom": {"Zr2–O50": 3.02, "Zr7–O109": 3.07, "Zr15–O103": 2.92}}, {"eV_higher": 0.17, "net_spin_moment_mu_B": 1, "new_bonds_angstrom": {"Zr8–O179": 2.36, "Zr12–O117": 2.73, "Zr15–O251": 2.07, "Zr22–O103": 2.27, "Zr29–O251": 2.56, "Zr31–O251": 2.17, "Zr40–O111": 2.58}, "broken_bonds_angstrom": {"Zr2–O50": 3.02, "Zr15–O103": 2.92}}, {"eV_higher": 0.27, "net_spin_moment_mu_B": 1, "new_bonds_angstrom": {"Zr9–O237": 2.18, "Zr23–O251": 2.31, "Zr29–O251": 2.26, "Zr36–O251": 2.14}, "broken_bonds_angstrom": {"Zr36–O237": 3.53}}, {"eV_higher": 0.3, "net_spin_moment_mu_B": 1, "new_bonds_angstrom": {"Zr8–O179": 2.46, "Zr12–O117": 2.63, "Zr15–O251": 2.33, "Zr22–O103": 2.24, "Zr29–O251": 2.47, "Zr31–O251": 2.3, "O109–Al170": 2.06}, "broken_bonds_angstrom": {"Zr2–O50": 2.85, "Zr7–O109": 3.08, "Zr15–O103": 3.03, "Zr15–O226": 2.96}}, {"eV_higher": 0.33, "net_spin_moment_mu_B": 1, "new_bonds_angstrom": {"Zr15–O251": 2.25, "Zr29–O251": 2.71, "Zr31–O251": 2.19, "Zr40–O111": 2.29}, "broken_bonds_angstrom": {"Zr36–O184": 2.88, "Zr40–O50": 3.26, "Zr40–O226": 3.06}}, {"eV_higher": 1.17, "net_spin_moment_mu_B": 1, "new_bonds_angstrom": {"Zr12–O251": 2.27, "Zr22–O53": 2.51, "Zr23–O251": 2.36, "Zr40–O251": 2.18}, "broken_bonds_angstrom": {"Zr15–O66": 2.94, "Zr40–O50": 3.34}}]}}, {"charge": "−2", "formation_energy_eV": {"HSE06": 4.69, "HISS": 5.7, "r²SCAN": 2.83}, "in_HSE06": {"net_spin_moment_mu_B": 0, "atoms": [{"atom": "O251", "bonds_angstrom": {"Zr15": 2.031, "Zr31": 2.2, "Zr29": 2.449}, "bond_angles_degrees": [100.8, 102.6, 151.1], "iao_charge": -0.83}, {"atom": "Zr7", "bonds_angstrom": {"O249": 2.032, "O84": 2.061, "O102": 2.124, "O207": 2.159, "O193": 2.247, "O114": 2.248, "O52": 2.386}, "iao_charge": 1.55, "iao_charge_in_the_clean_stack": 1.57}, {"atom": "O109", "bonds_angstrom": {"Zr30": 2.015, "Al170": 2.046, "Zr18": 2.099}, "bond_angles_degrees": [94.3, 96.5, 137.9], "iao_charge": -0.82, "iao_charge_in_the_clean_stack": -0.8}, {"atom": "Zr15", "bonds_angstrom": {"O50": 1.982, "O251": 2.031, "O44": 2.101, "O179": 2.141, "O66": 2.181, "O221": 2.323}, "iao_charge": 1.58, "iao_charge_in_the_clean_stack": 1.63}, {"atom": "O103", "bonds_angstrom": {"Zr27": 1.997, "Zr8": 2.101, "Zr22": 2.191}, "bond_angles_degrees": [91.5, 103.5, 136.1], "iao_charge": -0.76, "iao_charge_in_the_clean_stack": -0.79}, {"atom": "O226", "bonds_angstrom": {"Zr2": 1.959, "Zr8": 2.041, "Zr40": 2.292}, "bond_angles_degrees": [104.9, 116.4, 126.2], "iao_charge": -0.72, "iao_charge_in_the_clean_stack": -0.79}], "new_bonds_angstrom": {"Zr8–O179": 2.41, "Zr12–O117": 2.68, "Zr15–O251": 2.03, "Zr22–O103": 2.19, "Zr29–O251": 2.45, "Zr31–O251": 2.2, "O109–Al170": 2.05}, "broken_bonds_angstrom": {"Zr7–O109": 3.09, "Zr15–O103": 3.34, "Zr15–O226": 3.26}, "largest_move_of_a_host_atom_angstrom": {"within 5 Å": 1.1, "beyond": 0.67}, "included_correction_for_periodic_images_eV": 0.12, "near_atoms_angstrom": {"O237": [-0.8, -0.3, -0.25], "Zr36": [0.83, -0.57, -1.59], "Zr29": [-0.55, -0.32, 1.99], "O47": [2.1, 0.46, -0.36], "O251": [1.17, -1.76, 1.03], "O85": [1.04, 0.96, 2.28], "O72": [-0.15, 2.7, -0.28], "O106": [-1.65, 1.53, 1.64], "Zr23": [1.67, 2.16, 0.63], "O51": [0.2, -2.53, -1.47], "Zr9": [-2.24, 1.97, -0.25], "Zr14": [-1.56, -2.56, -0.31], "O175": [0.77, 1.21, -2.78], "O118": [-1.5, -2.15, 1.72], "O52": [-1.71, 2.07, -2.24], "O75": [-0.77, -3.42], "O66": [0.51, -1.65, 3.41], "Zr31": [1.79, -3.43, -0.27], "O50": [3.38, -0.26, 2.11], "Zr40": [3.93, -0.75, -0.03], "Zr15": [2.49, -1.97, 2.56], "O179": [3.5, -2.71, 0.82], "O207": [-1.55, 1.28, -4.7], "O44": [1.82, -3.96, 2.74], "O84": [-0.94, 3.99, -3.73], "O249": [-4.06, 1.76, -3.35], "Zr7": [-2.71, 3.03, -4.18], "O226": [-5.49, -1.4, 1.49], "O221": [4.02, -1.64, 4.27], "Zr27": [3.2, 4.94, 2.01], "Zr8": [-5.22, -3.4, 1.15], "Zr2": [5.45, -0.52, 3.24], "O114": [-3.51, 4.6, -2.8], "O103": [4.53, -4.61, 2.34], "Zr18": [-1.96, 1.25, -6.76], "O193": [-3.65, 2.2, -6.05], "O109": [-1.2, 3.2, -6.87], "O102": [-3.03, 4.82, -5.27], "Zr22": [-4.74, 5.33, 3.16], "Zr30": [-1.92, 5.08, -7.01], "Al170": [-0.63, 3.03, -8.83]}}, "change of HSE06's formation energy in a cell of twice the area, eV": 0.11, "higher_forms_without_the_electronic_search": {"r²SCAN": [{"eV_higher": 0.03, "net_spin_moment_mu_B": 0, "new_bonds_angstrom": {"Zr5–O237": 2.22, "Zr9–O237": 2.21, "Zr14–O251": 2.23, "Zr29–O251": 2.09, "Zr31–O251": 2.75, "Zr36–O251": 2.15, "O109–Al170": 2.05}, "broken_bonds_angstrom": {"Zr7–O109": 3.09, "Zr29–O237": 3.26, "Zr36–O184": 2.9}}, {"eV_higher": 2.0, "net_spin_moment_mu_B": 0, "new_bonds_angstrom": {"Zr12–O251": 2.12, "Zr17–O251": 2.68, "Zr23–O251": 2.1, "Zr40–O251": 2.16}, "broken_bonds_angstrom": {"Zr40–O50": 3.4}}]}}], "to_add_to_HSE06's_formation_energies_eV": {"with O from amorphous ZrO₂ that is in equilibrium with the element Zr": 5.16}, "agreement_of_the_functionals": {"formation_energies_of_one_sign": "4 of 5"}, "run_times": ["r²SCAN relaxation in our DFT code, 44 runs (250 to 251 atoms): 46 to 762 s each on 16 vCPUs (AMD EPYC, AMD EPYC 9755, Intel Xeon).", "search of the defect's forms with the learned potential PET-MAD, 2 runs (251 atoms): 363 to 863 s each on 16 vCPUs (AMD EPYC).", "r²SCAN single point with a search for lower states in our DFT code, 6 runs (250 to 251 atoms): 138 to 424 s each on 16 vCPUs (AMD EPYC, Intel Xeon, Intel Xeon 6975P-C).", "r²SCAN rough single points on the proposed forms in our DFT code, 8 runs (251 atoms): 93 to 299 s each on 16 vCPUs (AMD EPYC, AMD EPYC 9755, Intel Xeon).", "relaxations with a learned potential, and not DFT, 10 runs (251 atoms): 9 to 27 s each on one shared H100.", "r²SCAN relaxation in our DFT code, 2 runs (250 to 251 atoms): 17 to 30 s each on one H100.", "r²SCAN single point with a search for lower states in our DFT code, 2 runs (251 atoms): 15 to 18 s each on one H100.", "HSE06 relaxation in our DFT code (250 atoms): 357 s on 16 vCPUs (AMD EPYC).", "HSE06 single point with a search for lower states in our DFT code (250 atoms): 613 s on 32 vCPUs (AMD EPYC).", "HSE06 relaxation in our DFT code, 14 runs (251 to 501 atoms): 20 to 99 s each on one H100.", "HSE06 single point with a search for lower states in our DFT code, 7 runs (251 atoms): 36 to 44 s each on one H100.", "HISS single point with a search for lower states in our DFT code, 5 runs (251 atoms): 59 to 61 s each on one H100.", "HISS single point with a search for lower states in our DFT code (250 atoms): 638 s on 32 vCPUs (AMD EPYC).", "TASK single point with a search for lower states in our DFT code, 5 runs (251 atoms): 14 to 18 s each on one H100.", "TASK single point with a search for lower states in our DFT code (250 atoms): 159 s on 16 vCPUs (AMD EPYC)."]}